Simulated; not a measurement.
{"formula": "La2Au3Sb", "space_group": "Pmm2", "property": "Mössbauer parameters", "of": {"nucleus": "197Au"}, "method": {"name": "r²SCAN", "program": "dft", "known_error": "Those of linear gold(I) were 11 to 38% too small, and those of square-planar gold(III) up to 1.9 mm/s off, most of all where the measured one is near zero."}, "notes": ["Spin–orbit coupling is left out, which can move the gradients at and beside Au and Sb. In our tests it moved some heavy elements' by next to nothing, and Bi's in Bi₂Se₃ by over half.", "The line was fitted to shifts from −1.47 to +2.45 mm/s, so one outside that range may be further off."], "structure": {"cell": {"a": 3.999, "b": 4.605, "c": 8.398}, "sites": [["La", "1a", 0, 0, 0], ["La", "1b", 0, 0.5, 0.4807], ["Au", "1c", 0.5, 0, 0.3262], ["Au", "1c", 0.5, 0, 0.6497], ["Au", "1d", 0.5, 0.5, 0.1552], ["Sb", "1d", 0.5, 0.5, 0.8247]], "relaxed_in": "r²SCAN", "starting_structure": "a calculated one from the Materials Project"}, "values": {"sites": {"Au1": {"isomer_shift_mm_per_s": null, "quadrupole_splitting_mm_per_s": 5.1, "Vzz_1e21_V_per_m2": 46.5, "asymmetry": 0.45, "Vzz_axis": "along a"}, "Au2": {"isomer_shift_mm_per_s": null, "quadrupole_splitting_mm_per_s": 3.55, "Vzz_1e21_V_per_m2": 32.0, "asymmetry": 0.52, "Vzz_axis": "along a"}, "Au3": {"isomer_shift_mm_per_s": null, "quadrupole_splitting_mm_per_s": 3.79, "Vzz_1e21_V_per_m2": 35.5, "asymmetry": 0.21, "Vzz_axis": "along a"}}}, "ground_state": {"method": "r²SCAN", "program": "dft", "energy_above_hull_meV_per_atom": 65, "magnetic_order": "none"}, "notes_on_the_results": {"notes": ["The parameters are for atoms at rest. Velocities are for the γ ray of 77.3 keV. The splitting has the sign of eQVzz, for the ground level's tabulated quadrupole moment Q of +547 mb (Stone, IAEA, INDC(NDS)-0833, 2021). A site's number counts its element's sites in the structure's order.", "At Au1 the isomer shift comes out as +4.65 mm/s.", "At Au2 the isomer shift comes out as +3.91 mm/s.", "At Au3 the isomer shift comes out as +4.70 mm/s.", "By Löwdin's projections in the DFT code, Au1's d orbitals hold 9.64 electrons, and dxy + dx²−y² − (dxz + dyz)/2 − dz² is −0.01, with z along the axis of Vzz; Au2's d orbitals hold 9.64 electrons, and dxy + dx²−y² − (dxz + dyz)/2 − dz² is −0.06, with z along the axis of Vzz; Au3's d orbitals hold 9.64 electrons, and dxy + dx²−y² − (dxz + dyz)/2 − dz² is −0.02, with z along the axis of Vzz. These counts move charge from anions to cations, so they compare only between sites with like neighbours, and to about 0.03 electron. A positive imbalance makes Vzz more positive, but uneven p orbitals, which aren't counted, often outweigh it.", "The isomer shift is against a source in Pt, from the density at the nucleus by a straight line that is fitted to the measured shifts of 12 sites. It misses those by nearly a fifth of their range, so the shift isn't given as a value.", "The remaining notes are on the crystal's structure and ground state.", "Another structure of this formula, one from Alexandria in space group Fmmm, lies 29 meV per atom below the crystal."]}, "run_times": {"this_property": ["r²SCAN single point with electric field gradients (6 atoms, 2,520 k-points): 2.7 min on 4 vCPUs (Intel Xeon).", "r²SCAN single point with electric field gradients on a coarser k-mesh as a check (6 atoms, 1,200 k-points): 82 s on 4 vCPUs (Intel Xeon).", "r²SCAN single point (6 atoms, 576 k-points): 45 s on 4 vCPUs (AMD EPYC).", "Together these used 19 vCPU-minutes."]}}